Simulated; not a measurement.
{"material": "Nb on GaSb(110)", "family": "semiconductors under one contact", "design": {"semiconductor": "GaSb", "face": "(110)", "contact": "Nb"}, "name": "Nb on GaSb(110)", "semiconductor": "GaSb", "semiconductor_face": "(110)", "contact": "Nb", "contact_structure": "bcc", "contact_space_group": "Im-3m", "spin": "none, so any magnetic order is left out", "terminating_element": null, "segregated_element": null, "method": "Periodic cells of alternating semiconductor and contact, each with two interfaces and its own orientation of the contact, which takes the strain. The learned potential PET-MAD chose each cell's endings and arrangement. Our DFT code then relaxed all but the semiconductor's middle in r²SCAN (PAW, 480 eV). A barrier joins r²SCAN's Fermi level to the bulk's HSE06 band edges through the electrostatic potential in that middle, with spin–orbit coupling in the valence edge. It and the interface energy are means of the cell's two interfaces. The interface energy is against the bulk semiconductor and the strained contact, whose strain energy is the learned potential's, at the chemical potentials given, which are in the middle of any range that is left free, and against the pure element for any added atoms. That with no reservoir has each cell at the potentials that favour it least, of those that the two crystals allow. A relaxation has settled once its forces are under 0.12 eV/Å and the next step promises under 0.03 eV, or once they are under 0.35 eV/Å and two steps have gained under 0.03 eV.", "check_against_measurements": {"summary": "The calculated electron barriers were compared with 84 published values, for cleanly laid metals and a few silicides on 16 semiconductors, and their difference between two semiconductors under one contact was 0.42 eV off (root mean square), or 0.38 eV without two partly finished cases. Diamond, SiC, GaN and ZnO were then set aside, as their barriers had been 0.6 to 1.2 eV off in separate checks of changing the contact, and on the other eleven it was 0.30 eV off, against 0.58 eV for predicting none, with barriers that were 0.16 eV too low on average, and nearly 0.4 eV on ZnS, ZnTe and CdTe. The difference between two contacts on one III–V crystal was worse than predicting none, and so was that between two nitrides or other such compounds on Si or Ge. On Ge, counting a later comparison, six of the seven contacts that were calculated under 0.35 eV measure 0.49 to 0.60. The ordered alloys, InAs, GaSb, AlSb, AlP, BP, BAs, BeTe, CdSe, the polar faces of CdS, compound contacts on any of these but Si and Ge, hole barriers, interface energies and the effect of changing the face are unchecked.", "properties": {"electron barrier": {"bar": "missed, with an error in a change of 0.42 eV, against a bar of 0.40 and 1.50 for predicting no change, once two partly finished cases are counted", "least_change_taken_as_resolved": "0.45 eV"}}, "failed": {"a barrier's change between two contacts on one III–V crystal": "an error in a change of 0.22 eV, against a bar of 0.40 and 0.17 for predicting no change", "a barrier's change between two nitrides or other such compounds on Si or Ge": "an error in a change of 0.36 eV, against a bar of 0.40 and 0.26 for predicting no change"}}, "notes": ["every interface is clean and at 0 K; the search lets the outer 3 to 4 Å of each crystal mix, which for a reactive metal can take up most or all of the contact, as that may be only 11 Å thick", "the search is short and can miss the lowest arrangement, and the barriers have no image lowering or band bending", "the k-mesh is shifted to leave out the zone's centre, so states at a band's very edge aren't sampled; a negative barrier means that the Fermi level lies in the band, and its size is rough", "VASP supplied the band edges' small steps from the k-mesh to the true extrema, and the spin–orbit shift"], "caution": "Some of these results are doubtful; see the notes after them.", "electron_barrier_eV": 0.23, "hole_barrier_eV": 0.3, "hse06_band_gap_eV": 0.54, "interface_energy_J_per_m2": 0.57, "interface_energy_with_no_reservoir_J_per_m2": 0.63, "values_are": "means over the cells", "cells_without_a_result": 0, "barrier_standard_error_eV": 0.08, "barrier_standard_error_is": "from the 0.14 eV by which such a contact's cells usually scatter", "chemical_potentials_against_the_elements_eV": {"Ga": -0.23, "Sb": -0.23, "Nb": 0.0}, "cells": [{"contact_face": "(211)", "contact_strains_percent": [2.4, -2.8], "area_angstrom2": 106.4, "formula": "Ga54Nb79Sb51", "electron_barrier_eV": 0.23, "hole_barrier_eV": 0.31, "interface_energy_J_per_m2": 0.52, "k_mesh": [4, 2, 1], "largest_force_eV_per_angstrom": 0.091, "relaxation_settled": true, "thickest_mixed_layer_angstrom": 1.8, "contact_atoms": 79, "contact_atoms_over_3.6_angstrom_from_the_semiconductors": 44, "structure_from_the_learned_potential": {"lattice_angstrom": [[4.336, 6.132, 0.0], [-13.008, 6.132, 0.0], [-1.182, -0.613, 40.522]], "species": ["Nb", "Nb", "Nb", "Nb", "Nb", "Nb", "Nb", "Nb", "Nb", "Nb", "Nb", "Nb", "Nb", "Nb", "Nb", "Nb", "Nb", "Nb", "Nb", "Nb", "Nb", "Nb", "Nb", "Nb", "Ga", "Ga", "Ga", "Ga", "Ga", "Sb", "Sb", "Sb", "Ga", "Sb", "Ga", "Sb", "Sb", "Ga", "Sb", "Ga", "Sb", "Sb", "Ga", "Sb", "Ga", "Ga", "Sb", "Ga", "Sb", "Sb", "Sb", "Sb", "Ga", "Ga", "Ga", "Ga", "Sb", "Sb", "Sb", "Sb", "Ga", "Ga", "Ga", "Ga", "Sb", "Sb", "Sb", "Sb", "Ga", "Ga", "Ga", "Ga", "Sb", "Sb", "Sb", "Sb", "Ga", "Ga", "Ga", "Ga", "Sb", "Sb", "Sb", "Sb", "Ga", "Ga", "Ga", "Ga", "Sb", "Sb", "Sb", "Sb", "Ga", "Ga", "Ga", "Ga", "Ga", "Ga", "Sb", "Sb", "Ga", "Ga", "Sb", "Sb", "Ga", "Sb", "Sb", "Ga", "Sb", "Sb", "Ga", "Ga", "Ga", "Sb", "Sb", "Ga", "Sb", "Sb", "Ga", "Sb", "Nb", "Ga", "Sb", "Sb", "Ga", "Ga", "Ga", "Ga", "Nb", "Nb", "Nb", "Nb", "Nb", "Nb", "Sb", "Ga", "Nb", "Nb", "Nb", "Nb", "Nb", "Nb", "Nb", "Nb", "Nb", "Nb", "Nb", "Nb", "Nb", "Nb", "Nb", "Nb", "Nb", "Nb", "Nb", "Nb", "Nb", "Nb", "Nb", "Nb", "Nb", "Nb", "Nb", "Nb", "Nb", "Nb", "Nb", "Nb", "Nb", "Nb", "Nb", "Nb", "Nb", "Nb", "Nb", "Nb", "Nb", "Nb", "Nb", "Nb", "Nb", "Nb", "Nb", "Nb"], "cartesian_positions_angstrom": [[-3.258, 7.638, -15.728], [-5.998, 6.857, -15.696], [-0.535, 8.41, -15.667], [-7.115, 11.465, -15.603], [-8.731, 6.076, -15.632], [-2.18, 3.049, -15.625], [3.195, 4.583, -15.588], [0.513, 3.807, -15.568], [-7.49, 8.894, -14.418], [-3.607, 5.044, -14.432], [-4.736, 9.65, -14.401], [-0.884, 5.817, -14.359], [-6.332, 4.276, -14.396], [-10.188, 8.12, -14.346], [1.785, 6.624, -14.308], [0.125, 1.226, -14.284], [-4.934, 7.112, -13.104], [-2.155, 7.929, -12.894], [-7.718, 6.328, -12.897], [-3.83, 2.603, -12.855], [-10.375, 5.564, -12.83], [1.542, 4.098, -12.769], [-8.793, 10.973, -12.749], [-1.137, 3.336, -12.752], [-3.751, 9.778, -11.934], [-0.004, 6.27, -11.894], [-5.585, 4.708, -11.919], [-9.36, 8.327, -11.88], [2.546, 6.875, -11.826], [-6.64, 8.904, -11.783], [-2.817, 5.457, -11.788], [0.937, 1.374, -11.59], [-1.912, 8.366, -10.278], [-8.936, 5.408, -10.112], [-2.218, 2.742, -10.052], [0.031, 4.45, -9.863], [-8.76, 10.929, -9.712], [-10.679, 9.152, -9.699], [-4.496, 4.199, -9.478], [-6.432, 9.728, -9.304], [-2.193, 7.612, -7.692], [-2.214, 1.552, -7.635], [-0.016, 6.084, -7.63], [-6.402, 7.723, -7.579], [-4.328, 6.078, -7.586], [-8.613, 6.259, -7.554], [-10.857, 7.668, -7.54], [-0.052, 0.086, -7.51], [-8.672, 4.599, -5.42], [-4.336, 4.599, -5.42], [-8.672, 10.731, -5.42], [0.0, 4.599, -5.42], [-6.504, 9.198, -5.42], [-6.504, 3.066, -5.42], [-10.84, 9.198, -5.42], [-2.168, 3.066, -5.42], [-6.504, 7.665, -3.252], [-2.168, 7.665, -3.252], [-10.84, 7.665, -3.252], [-2.168, 1.533, -3.252], [-8.672, 6.132, -3.252], [-4.336, 6.132, -3.252], [0.0, 0.0, -3.252], [0.0, 6.132, -3.252], [-8.672, 4.599, -1.084], [-4.336, 4.599, -1.084], [-8.672, 10.731, -1.084], [0.0, 4.599, -1.084], [-6.504, 9.198, -1.084], [-6.504, 3.066, -1.084], [-10.84, 9.198, -1.084], [-2.168, 3.066, -1.084], [-6.504, 7.665, 1.084], [-2.168, 7.665, 1.084], [-10.84, 7.665, 1.084], [-2.168, 1.533, 1.084], [-8.672, 6.132, 1.084], [-4.336, 6.132, 1.084], [-13.008, 6.132, 1.084], [0.0, 6.132, 1.084], [-8.672, 4.599, 3.252], [-4.336, 4.599, 3.252], [-8.672, 10.731, 3.252], [0.0, 4.599, 3.252], [-6.504, 9.198, 3.252], [-6.504, 3.066, 3.252], [2.168, 3.066, 3.252], [-2.168, 3.066, 3.252], [-6.504, 7.665, 5.42], [-2.168, 7.665, 5.42], [-10.84, 7.665, 5.42], [-2.168, 1.533, 5.42], [-8.672, 6.132, 5.42], [-4.336, 6.132, 5.42], [-13.008, 6.132, 5.42], [0.0, 6.132, 5.42], [2.146, 3.105, 7.568], [-2.158, 3.082, 7.569], [-8.682, 4.58, 7.575], [-8.685, 10.731, 7.58], [-6.525, 9.2, 7.576], [-2.172, 9.194, 7.583], [-0.008, 4.642, 7.636], [-4.341, 4.601, 7.641], [-8.717, 6.166, 9.689], [-2.056, 1.539, 9.722], [-10.865, 7.688, 9.744], [-8.58, 12.175, 9.802], [-2.178, 7.655, 9.766], [-6.544, 7.69, 9.771], [0.086, 6.228, 9.796], [-4.395, 6.161, 9.821], [-2.194, 3.407, 11.565], [-8.72, 10.397, 11.822], [-8.869, 4.573, 11.874], [-2.279, 9.231, 11.89], [-0.201, 5.074, 12.18], [-4.482, 4.708, 12.17], [-6.495, 8.772, 12.212], [-10.963, 7.654, 12.692], [-6.776, 11.312, 13.856], [-5.918, 6.901, 13.863], [-2.824, 7.483, 13.882], [-1.714, 2.534, 14.034], [1.105, 3.663, 14.123], [-8.442, 5.953, 14.167], [-4.497, 2.179, 14.188], [-9.472, 10.939, 14.334], [-0.49, 5.791, 15.034], [-3.243, 4.93, 15.018], [-5.954, 4.343, 15.041], [-9.706, 8.169, 15.181], [0.545, 1.142, 15.232], [-4.243, 9.618, 15.195], [-6.974, 9.01, 15.552], [2.183, 6.516, 15.757], [-4.628, 7.119, 16.426], [-10.03, 5.578, 16.558], [-7.32, 6.316, 16.551], [-0.779, 3.327, 16.573], [-1.876, 7.858, 16.547], [1.889, 4.013, 16.642], [-3.53, 2.561, 16.621], [-8.444, 11.065, 16.784], [-4.953, 4.597, 17.799], [-2.234, 5.34, 17.828], [-7.637, 3.748, 17.862], [0.466, 6.106, 17.939], [-11.418, 7.643, 17.978], [-8.73, 8.41, 17.976], [-5.938, 9.161, 18.127], [-1.123, 0.832, 18.167], [-3.626, 7.337, 19.263], [-6.335, 6.57, 19.288], [-0.934, 8.126, 19.295], [2.854, 4.308, 19.414], [-9.046, 5.829, 19.304], [0.158, 3.576, 19.369], [-7.429, 11.227, 19.419], [-2.571, 2.818, 19.318], [-3.987, 4.795, 20.656], [-6.677, 4.015, 20.651], [-1.289, 5.565, 20.69], [-10.481, 7.866, 20.754], [-5.037, 9.378, 20.752], [-0.185, 0.992, 20.823], [-7.782, 8.608, 20.729], [1.413, 6.338, 20.743], [-4.33, 2.214, 22.058], [-2.687, 7.56, 22.046], [-1.635, 2.999, 22.112], [-10.84, 5.278, 22.113], [-5.404, 6.784, 22.039], [-9.228, 10.645, 22.142], [-8.119, 6.025, 22.074], [1.078, 3.757, 22.136], [-0.338, 5.768, 23.474], [-3.034, 4.992, 23.428], [2.34, 6.534, 23.502], [-6.866, 8.815, 23.43], [-5.751, 4.214, 23.396], [-9.586, 8.056, 23.454], [-4.137, 9.578, 23.411], [0.708, 1.164, 23.503]]}, "structure_relaxed_in_r2scan": {"lattice_angstrom": [[4.336, 6.132, 0.0], [-13.008, 6.132, 0.0], [-1.159, -0.717, 40.427]], "species": ["Nb", "Nb", "Nb", "Nb", "Nb", "Nb", "Nb", "Nb", "Nb", "Nb", "Nb", "Nb", "Nb", "Nb", "Nb", "Nb", "Nb", "Nb", "Nb", "Nb", "Nb", "Nb", "Nb", "Nb", "Ga", "Ga", "Ga", "Ga", "Ga", "Sb", "Sb", "Sb", "Ga", "Sb", "Ga", "Sb", "Sb", "Ga", "Sb", "Ga", "Sb", "Sb", "Ga", "Sb", "Ga", "Ga", "Sb", "Ga", "Sb", "Sb", "Sb", "Sb", "Ga", "Ga", "Ga", "Ga", "Sb", "Sb", "Sb", "Sb", "Ga", "Ga", "Ga", "Ga", "Sb", "Sb", "Sb", "Sb", "Ga", "Ga", "Ga", "Ga", "Sb", "Sb", "Sb", "Sb", "Ga", "Ga", "Ga", "Ga", "Sb", "Sb", "Sb", "Sb", "Ga", "Ga", "Ga", "Ga", "Sb", "Sb", "Sb", "Sb", "Ga", "Ga", "Ga", "Ga", "Ga", "Ga", "Sb", "Sb", "Ga", "Ga", "Sb", "Sb", "Ga", "Sb", "Sb", "Ga", "Sb", "Sb", "Ga", "Ga", "Ga", "Sb", "Sb", "Ga", "Sb", "Sb", "Ga", "Sb", "Nb", "Ga", "Sb", "Sb", "Ga", "Ga", "Ga", "Ga", "Nb", "Nb", "Nb", "Nb", "Nb", "Nb", "Sb", "Ga", "Nb", "Nb", "Nb", "Nb", "Nb", "Nb", "Nb", "Nb", "Nb", "Nb", "Nb", "Nb", "Nb", "Nb", "Nb", "Nb", "Nb", "Nb", "Nb", "Nb", "Nb", "Nb", "Nb", "Nb", "Nb", "Nb", "Nb", "Nb", "Nb", "Nb", "Nb", "Nb", "Nb", "Nb", "Nb", "Nb", "Nb", "Nb", "Nb", "Nb", "Nb", "Nb", "Nb", "Nb", "Nb", "Nb", "Nb", "Nb"], "cartesian_positions_angstrom": [[-3.289, 7.628, -15.701], [-6.014, 6.84, -15.695], [-0.574, 8.419, -15.637], [-7.142, 11.457, -15.606], [-8.749, 6.058, -15.617], [-2.214, 3.064, -15.591], [3.176, 4.587, -15.578], [0.488, 3.819, -15.568], [-7.507, 8.86, -14.431], [-3.617, 5.026, -14.367], [-4.746, 9.616, -14.358], [-0.901, 5.798, -14.315], [-6.345, 4.249, -14.344], [-10.194, 8.085, -14.328], [1.771, 6.618, -14.267], [0.109, 1.204, -14.293], [-4.907, 7.11, -13.073], [-2.136, 7.92, -12.853], [-7.721, 6.294, -12.887], [-3.816, 2.584, -12.782], [-10.36, 5.532, -12.818], [1.542, 4.051, -12.804], [-8.786, 10.923, -12.775], [-1.14, 3.309, -12.713], [-3.717, 9.774, -11.9], [0.028, 6.208, -11.858], [-5.526, 4.704, -11.895], [-9.351, 8.283, -11.839], [2.578, 6.802, -11.763], [-6.631, 8.91, -11.808], [-2.764, 5.454, -11.726], [0.958, 1.363, -11.629], [-1.984, 8.394, -10.218], [-8.907, 5.371, -10.091], [-2.198, 2.732, -10.013], [0.07, 4.42, -9.831], [-8.818, 11.051, -9.714], [-10.608, 9.17, -9.707], [-4.497, 4.161, -9.464], [-6.517, 9.8, -9.332], [-2.217, 7.582, -7.668], [-2.216, 1.538, -7.596], [-0.025, 6.078, -7.624], [-6.402, 7.748, -7.597], [-4.352, 6.065, -7.588], [-8.585, 6.262, -7.55], [-10.82, 7.679, -7.535], [-0.028, 0.123, -7.479], [-8.672, 4.599, -5.42], [-4.336, 4.599, -5.42], [-8.672, 10.731, -5.42], [0.0, 4.599, -5.42], [-6.504, 9.198, -5.42], [-6.504, 3.066, -5.42], [-10.84, 9.198, -5.42], [-2.168, 3.066, -5.42], [-6.504, 7.665, -3.252], [-2.168, 7.665, -3.252], [-10.84, 7.665, -3.252], [-2.168, 1.533, -3.252], [-8.672, 6.132, -3.252], [-4.336, 6.132, -3.252], [0.0, 0.0, -3.252], [0.0, 6.132, -3.252], [-8.672, 4.599, -1.084], [-4.336, 4.599, -1.084], [-8.672, 10.731, -1.084], [0.0, 4.599, -1.084], [-6.504, 9.198, -1.084], [-6.504, 3.066, -1.084], [-10.84, 9.198, -1.084], [-2.168, 3.066, -1.084], [-6.504, 7.665, 1.084], [-2.168, 7.665, 1.084], [-10.84, 7.665, 1.084], [-2.168, 1.533, 1.084], [-8.672, 6.132, 1.084], [-4.336, 6.132, 1.084], [-13.008, 6.132, 1.084], [0.0, 6.132, 1.084], [-8.672, 4.599, 3.252], [-4.336, 4.599, 3.252], [-8.672, 10.731, 3.252], [0.0, 4.599, 3.252], [-6.504, 9.198, 3.252], [-6.504, 3.066, 3.252], [2.168, 3.066, 3.252], [-2.168, 3.066, 3.252], [-6.504, 7.665, 5.42], [-2.168, 7.665, 5.42], [-10.84, 7.665, 5.42], [-2.168, 1.533, 5.42], [-8.672, 6.132, 5.42], [-4.336, 6.132, 5.42], [-13.008, 6.132, 5.42], [0.0, 6.132, 5.42], [2.182, 3.122, 7.564], [-2.146, 3.08, 7.572], [-8.663, 4.592, 7.584], [-8.664, 10.771, 7.592], [-6.518, 9.224, 7.565], [-2.157, 9.199, 7.581], [0.015, 4.64, 7.629], [-4.324, 4.607, 7.639], [-8.672, 6.176, 9.71], [-2.029, 1.567, 9.727], [-10.808, 7.713, 9.756], [-8.538, 12.215, 9.831], [-2.15, 7.623, 9.73], [-6.516, 7.718, 9.741], [0.136, 6.222, 9.782], [-4.391, 6.163, 9.824], [-2.199, 3.476, 11.559], [-8.765, 10.389, 11.773], [-8.836, 4.568, 11.888], [-2.284, 9.208, 11.843], [-0.223, 5.137, 12.187], [-4.517, 4.71, 12.171], [-6.511, 8.812, 12.196], [-10.934, 7.63, 12.722], [-6.838, 11.307, 13.895], [-5.918, 6.946, 13.86], [-2.893, 7.489, 13.889], [-1.77, 2.57, 14.043], [1.074, 3.629, 14.073], [-8.479, 6.019, 14.133], [-4.566, 2.208, 14.194], [-9.524, 10.95, 14.268], [-0.502, 5.801, 15.017], [-3.268, 4.946, 15.043], [-5.966, 4.38, 15.041], [-9.726, 8.187, 15.225], [0.527, 1.146, 15.245], [-4.226, 9.67, 15.208], [-6.979, 9.005, 15.568], [2.172, 6.52, 15.714], [-4.65, 7.151, 16.428], [-10.069, 5.575, 16.569], [-7.331, 6.316, 16.543], [-0.806, 3.357, 16.564], [-1.904, 7.862, 16.546], [1.866, 4.005, 16.617], [-3.546, 2.575, 16.609], [-8.485, 11.072, 16.757], [-4.96, 4.602, 17.819], [-2.239, 5.341, 17.838], [-7.62, 3.766, 17.899], [0.462, 6.131, 17.914], [-11.429, 7.629, 17.998], [-8.746, 8.412, 17.968], [-5.94, 9.186, 18.115], [-1.128, 0.86, 18.138], [-3.634, 7.332, 19.26], [-6.329, 6.555, 19.274], [-0.949, 8.114, 19.294], [2.831, 4.3, 19.404], [-9.051, 5.816, 19.284], [0.15, 3.577, 19.347], [-7.464, 11.223, 19.407], [-2.583, 2.81, 19.301], [-3.988, 4.758, 20.64], [-6.696, 3.974, 20.621], [-1.292, 5.544, 20.662], [-10.502, 7.835, 20.721], [-5.062, 9.335, 20.704], [-0.196, 0.959, 20.799], [-7.805, 8.582, 20.701], [1.395, 6.318, 20.704], [-4.325, 2.166, 22.046], [-2.701, 7.495, 22.004], [-1.63, 2.948, 22.075], [-10.842, 5.21, 22.058], [-5.41, 6.721, 21.989], [-9.231, 10.599, 22.107], [-8.121, 5.962, 22.013], [1.084, 3.725, 22.095], [-0.338, 5.698, 23.432], [-3.028, 4.908, 23.378], [2.344, 6.467, 23.44], [-6.862, 8.721, 23.355], [-5.752, 4.135, 23.332], [-9.576, 7.976, 23.372], [-4.13, 9.495, 23.343], [0.719, 1.092, 23.428]]}}, {"contact_face": "(110)", "contact_strains_percent": [6.6, -0.5], "area_angstrom2": 106.4, "formula": "Ga49Nb74Sb54", "electron_barrier_eV": 0.27, "hole_barrier_eV": 0.27, "interface_energy_J_per_m2": 0.56, "k_mesh": [4, 2, 1], "largest_force_eV_per_angstrom": 0.069, "relaxation_settled": true, "thickest_mixed_layer_angstrom": 0.5, "contact_atoms": 74, "contact_atoms_over_3.6_angstrom_from_the_semiconductors": 42, "structure_from_the_learned_potential": {"lattice_angstrom": [[4.336, 6.132, 0.0], [-13.008, 6.132, 0.0], [3.471, 2.006, 40.234]], "species": ["Nb", "Nb", "Nb", "Nb", "Nb", "Nb", "Nb", "Nb", "Nb", "Nb", "Nb", "Nb", "Nb", "Nb", "Nb", "Nb", "Nb", "Nb", "Nb", "Nb", "Nb", "Nb", "Nb", "Nb", "Nb", "Nb", "Ga", "Sb", "Ga", "Ga", "Ga", "Sb", "Sb", "Sb", "Sb", "Sb", "Ga", "Sb", "Sb", "Sb", "Sb", "Ga", "Ga", "Ga", "Ga", "Sb", "Sb", "Sb", "Ga", "Ga", "Ga", "Sb", "Sb", "Sb", "Sb", "Sb", "Ga", "Ga", "Ga", "Ga", "Sb", "Sb", "Sb", "Sb", "Ga", "Ga", "Ga", "Ga", "Sb", "Sb", "Sb", "Sb", "Ga", "Ga", "Ga", "Ga", "Sb", "Sb", "Sb", "Sb", "Ga", "Ga", "Ga", "Ga", "Sb", "Sb", "Sb", "Sb", "Ga", "Ga", "Ga", "Ga", "Sb", "Sb", "Sb", "Sb", "Ga", "Ga", "Ga", "Ga", "Ga", "Sb", "Sb", "Sb", "Ga", "Sb", "Ga", "Ga", "Ga", "Ga", "Ga", "Ga", "Sb", "Sb", "Sb", "Sb", "Sb", "Sb", "Ga", "Sb", "Ga", "Sb", "Ga", "Sb", "Ga", "Nb", "Nb", "Nb", "Nb", "Nb", "Sb", "Nb", "Sb", "Sb", "Nb", "Nb", "Ga", "Nb", "Nb", "Nb", "Nb", "Nb", "Nb", "Nb", "Nb", "Nb", "Nb", "Nb", "Nb", "Nb", "Nb", "Nb", "Nb", "Nb", "Nb", "Nb", "Nb", "Nb", "Nb", "Nb", "Nb", "Nb", "Nb", "Nb", "Nb", "Nb", "Nb", "Nb", "Nb", "Nb", "Nb", "Nb", "Nb", "Nb", "Nb", "Nb", "Nb"], "cartesian_positions_angstrom": [[-6.304, 6.471, -16.741], [-3.816, 4.123, -16.716], [-7.94, 11.636, -16.715], [-6.931, 3.643, -16.714], [-9.298, 5.931, -16.702], [-8.636, 8.793, -16.678], [1.403, 2.241, -16.661], [-3.198, 6.97, -16.674], [2.097, 5.084, -16.65], [-5.644, 9.253, -16.676], [-1.559, 1.816, -16.624], [-0.18, 7.452, -16.602], [-0.854, 4.647, -16.602], [-5.046, 5.306, -14.702], [-0.39, 0.576, -14.482], [-10.446, 7.067, -14.472], [-9.73, 10.004, -14.46], [-1.381, 8.734, -14.45], [-8.154, 4.698, -14.492], [-7.562, 7.524, -14.439], [-4.504, 8.063, -14.434], [1.039, 6.267, -14.36], [-6.817, 10.399, -14.38], [-1.994, 5.962, -14.318], [0.33, 3.415, -14.33], [-2.669, 3.116, -14.274], [-8.249, 11.43, -12.333], [-6.477, 5.739, -12.375], [-3.649, 5.068, -12.318], [-9.555, 5.734, -12.317], [-0.558, 4.897, -12.294], [-10.839, 8.592, -12.233], [-6.224, 8.794, -12.18], [0.023, 7.747, -12.164], [-1.254, 1.787, -12.142], [-2.963, 7.894, -12.088], [-6.656, 3.161, -9.817], [-4.235, 4.365, -9.794], [-8.767, 4.853, -9.776], [-8.64, 10.81, -9.74], [-0.075, 4.608, -9.672], [2.157, 3.208, -9.696], [-2.032, 2.853, -9.653], [-6.474, 9.34, -9.558], [-4.289, 6.045, -7.666], [-2.235, 7.717, -7.645], [-10.832, 7.714, -7.607], [-6.442, 7.62, -7.584], [-12.962, 6.15, -7.552], [-0.087, 6.181, -7.547], [-8.669, 6.214, -7.531], [-2.169, 1.417, -7.5], [-8.672, 4.599, -5.42], [-4.336, 4.599, -5.42], [-8.672, 10.731, -5.42], [0.0, 4.599, -5.42], [-6.504, 9.198, -5.42], [-6.504, 3.066, -5.42], [-10.84, 9.198, -5.42], [-2.168, 3.066, -5.42], [-6.504, 7.665, -3.252], [-2.168, 7.665, -3.252], [-10.84, 7.665, -3.252], [-2.168, 1.533, -3.252], [-8.672, 6.132, -3.252], [-4.336, 6.132, -3.252], [0.0, 0.0, -3.252], [0.0, 6.132, -3.252], [-8.672, 4.599, -1.084], [-4.336, 4.599, -1.084], [-8.672, 10.731, -1.084], [0.0, 4.599, -1.084], [-6.504, 9.198, -1.084], [-6.504, 3.066, -1.084], [-10.84, 9.198, -1.084], [-2.168, 3.066, -1.084], [-6.504, 7.665, 1.084], [-2.168, 7.665, 1.084], [-10.84, 7.665, 1.084], [-2.168, 1.533, 1.084], [-8.672, 6.132, 1.084], [-4.336, 6.132, 1.084], [-13.008, 6.132, 1.084], [0.0, 6.132, 1.084], [-8.672, 4.599, 3.252], [-4.336, 4.599, 3.252], [-8.672, 10.731, 3.252], [0.0, 4.599, 3.252], [-6.504, 9.198, 3.252], [-6.504, 3.066, 3.252], [2.168, 3.066, 3.252], [-2.168, 3.066, 3.252], [-6.504, 7.665, 5.42], [-2.168, 7.665, 5.42], [-10.84, 7.665, 5.42], [-2.168, 1.533, 5.42], [-8.672, 6.132, 5.42], [-4.336, 6.132, 5.42], [-13.008, 6.132, 5.42], [0.0, 6.132, 5.42], [-6.496, 9.307, 7.528], [-0.014, 4.513, 7.546], [-8.591, 4.576, 7.584], [-8.714, 10.756, 7.585], [-10.843, 9.177, 7.592], [-4.362, 4.628, 7.603], [-2.23, 3.043, 7.615], [-2.111, 9.13, 7.644], [-8.577, 6.323, 9.543], [-0.131, 0.091, 9.702], [0.002, 5.942, 9.739], [-4.468, 6.231, 9.729], [-10.876, 7.584, 9.722], [-6.511, 7.961, 9.776], [-2.121, 7.509, 9.796], [-2.317, 1.564, 9.841], [-4.71, 4.622, 11.84], [-9.06, 10.866, 11.879], [-2.493, 3.078, 12.094], [0.017, 4.566, 12.1], [-10.088, 8.422, 12.108], [-8.128, 5.918, 12.187], [-1.324, 8.153, 12.32], [-4.111, 9.13, 12.354], [-7.086, 9.001, 12.367], [1.891, 3.822, 14.191], [-6.337, 5.08, 14.273], [-0.545, 6.159, 14.389], [-8.667, 7.577, 14.39], [-1.154, 3.316, 14.431], [-11.517, 7.085, 14.44], [-8.114, 10.452, 14.484], [-3.411, 5.797, 14.528], [2.405, 6.596, 14.527], [-9.486, 4.702, 14.498], [-5.73, 7.98, 14.502], [-4.161, 2.75, 14.659], [-2.697, 8.545, 14.696], [0.707, 4.917, 16.641], [-9.963, 8.745, 16.636], [-7.588, 6.368, 16.668], [-2.242, 4.432, 16.758], [0.055, 2.122, 16.686], [-6.945, 9.18, 16.717], [-5.26, 4.079, 16.792], [-3.923, 9.703, 16.767], [3.723, 5.377, 16.787], [-1.543, 7.301, 16.82], [-10.568, 5.867, 16.819], [-4.611, 6.89, 16.846], [-2.938, 1.666, 16.888], [-3.416, 5.666, 19.014], [-2.763, 8.493, 19.036], [-5.809, 8.036, 19.048], [-6.448, 5.213, 19.005], [-9.435, 4.711, 19.042], [-8.105, 10.356, 19.019], [1.892, 3.751, 18.942], [-8.801, 7.543, 18.97], [-11.788, 7.082, 18.968], [2.587, 6.568, 19.019], [-0.413, 6.12, 18.992], [-1.078, 3.283, 19.03], [-4.107, 2.86, 19.061], [-4.62, 6.814, 21.285], [-3.972, 9.651, 21.291], [-6.985, 9.188, 21.283], [-7.635, 6.344, 21.277], [-10.636, 5.901, 21.305], [3.728, 5.432, 21.312], [0.765, 4.953, 21.309], [-9.962, 8.73, 21.269], [0.076, 2.135, 21.316], [-2.908, 1.656, 21.327], [-1.589, 7.302, 21.27], [-2.239, 4.475, 21.306], [-5.273, 3.991, 21.294]]}, "structure_relaxed_in_r2scan": {"lattice_angstrom": [[4.336, 6.132, 0.0], [-13.008, 6.132, 0.0], [3.472, 1.994, 40.095]], "species": ["Nb", "Nb", "Nb", "Nb", "Nb", "Nb", "Nb", "Nb", "Nb", "Nb", "Nb", "Nb", "Nb", "Nb", "Nb", "Nb", "Nb", "Nb", "Nb", "Nb", "Nb", "Nb", "Nb", "Nb", "Nb", "Nb", "Ga", "Sb", "Ga", "Ga", "Ga", "Sb", "Sb", "Sb", "Sb", "Sb", "Ga", "Sb", "Sb", "Sb", "Sb", "Ga", "Ga", "Ga", "Ga", "Sb", "Sb", "Sb", "Ga", "Ga", "Ga", "Sb", "Sb", "Sb", "Sb", "Sb", "Ga", "Ga", "Ga", "Ga", "Sb", "Sb", "Sb", "Sb", "Ga", "Ga", "Ga", "Ga", "Sb", "Sb", "Sb", "Sb", "Ga", "Ga", "Ga", "Ga", "Sb", "Sb", "Sb", "Sb", "Ga", "Ga", "Ga", "Ga", "Sb", "Sb", "Sb", "Sb", "Ga", "Ga", "Ga", "Ga", "Sb", "Sb", "Sb", "Sb", "Ga", "Ga", "Ga", "Ga", "Ga", "Sb", "Sb", "Sb", "Ga", "Sb", "Ga", "Ga", "Ga", "Ga", "Ga", "Ga", "Sb", "Sb", "Sb", "Sb", "Sb", "Sb", "Ga", "Sb", "Ga", "Sb", "Ga", "Sb", "Ga", "Nb", "Nb", "Nb", "Nb", "Nb", "Sb", "Nb", "Sb", "Sb", "Nb", "Nb", "Ga", "Nb", "Nb", "Nb", "Nb", "Nb", "Nb", "Nb", "Nb", "Nb", "Nb", "Nb", "Nb", "Nb", "Nb", "Nb", "Nb", "Nb", "Nb", "Nb", "Nb", "Nb", "Nb", "Nb", "Nb", "Nb", "Nb", "Nb", "Nb", "Nb", "Nb", "Nb", "Nb", "Nb", "Nb", "Nb", "Nb", "Nb", "Nb", "Nb", "Nb"], "cartesian_positions_angstrom": [[-6.304, 6.482, -16.694], [-3.833, 4.138, -16.662], [-7.948, 11.646, -16.696], [-6.919, 3.663, -16.68], [-9.307, 5.95, -16.691], [-8.643, 8.795, -16.668], [1.381, 2.243, -16.65], [-3.197, 6.981, -16.642], [2.085, 5.089, -16.662], [-5.644, 9.272, -16.672], [-1.571, 1.81, -16.642], [-0.186, 7.474, -16.585], [-0.863, 4.646, -16.591], [-5.025, 5.314, -14.633], [-0.422, 0.54, -14.52], [-10.437, 7.074, -14.508], [-9.763, 10.028, -14.458], [-1.378, 8.757, -14.437], [-8.178, 4.786, -14.465], [-7.548, 7.575, -14.443], [-4.489, 8.158, -14.48], [1.057, 6.231, -14.378], [-6.812, 10.42, -14.361], [-2.024, 5.952, -14.306], [0.327, 3.4, -14.334], [-2.705, 3.11, -14.3], [-8.361, 11.319, -12.314], [-6.522, 5.729, -12.344], [-3.578, 5.106, -12.253], [-9.766, 5.69, -12.264], [-0.54, 4.904, -12.297], [-10.756, 8.596, -12.22], [-6.199, 8.733, -12.168], [0.047, 7.722, -12.204], [-1.175, 1.809, -12.151], [-2.997, 7.922, -12.107], [-6.678, 3.185, -9.832], [-4.225, 4.366, -9.792], [-8.811, 4.858, -9.779], [-8.643, 10.79, -9.717], [-0.068, 4.612, -9.694], [2.164, 3.214, -9.665], [-2.021, 2.854, -9.65], [-6.477, 9.306, -9.542], [-4.283, 6.041, -7.658], [-2.232, 7.725, -7.642], [-10.836, 7.71, -7.582], [-6.446, 7.602, -7.562], [-12.958, 6.15, -7.544], [-0.086, 6.177, -7.561], [-8.679, 6.204, -7.53], [-2.165, 1.414, -7.497], [-8.672, 4.599, -5.42], [-4.336, 4.599, -5.42], [-8.672, 10.731, -5.42], [0.0, 4.599, -5.42], [-6.504, 9.198, -5.42], [-6.504, 3.066, -5.42], [-10.84, 9.198, -5.42], [-2.168, 3.066, -5.42], [-6.504, 7.665, -3.252], [-2.168, 7.665, -3.252], [-10.84, 7.665, -3.252], [-2.168, 1.533, -3.252], [-8.672, 6.132, -3.252], [-4.336, 6.132, -3.252], [0.0, 0.0, -3.252], [0.0, 6.132, -3.252], [-8.672, 4.599, -1.084], [-4.336, 4.599, -1.084], [-8.672, 10.731, -1.084], [0.0, 4.599, -1.084], [-6.504, 9.198, -1.084], [-6.504, 3.066, -1.084], [-10.84, 9.198, -1.084], [-2.168, 3.066, -1.084], [-6.504, 7.665, 1.084], [-2.168, 7.665, 1.084], [-10.84, 7.665, 1.084], [-2.168, 1.533, 1.084], [-8.672, 6.132, 1.084], [-4.336, 6.132, 1.084], [-13.008, 6.132, 1.084], [0.0, 6.132, 1.084], [-8.672, 4.599, 3.252], [-4.336, 4.599, 3.252], [-8.672, 10.731, 3.252], [0.0, 4.599, 3.252], [-6.504, 9.198, 3.252], [-6.504, 3.066, 3.252], [2.168, 3.066, 3.252], [-2.168, 3.066, 3.252], [-6.504, 7.665, 5.42], [-2.168, 7.665, 5.42], [-10.84, 7.665, 5.42], [-2.168, 1.533, 5.42], [-8.672, 6.132, 5.42], [-4.336, 6.132, 5.42], [-13.008, 6.132, 5.42], [0.0, 6.132, 5.42], [-6.504, 9.325, 7.518], [0.001, 4.497, 7.54], [-8.583, 4.565, 7.571], [-8.709, 10.788, 7.598], [-10.817, 9.17, 7.604], [-4.356, 4.64, 7.603], [-2.231, 3.048, 7.61], [-2.097, 9.123, 7.65], [-8.569, 6.287, 9.554], [-0.101, 0.142, 9.72], [0.012, 5.908, 9.748], [-4.462, 6.244, 9.742], [-10.826, 7.636, 9.788], [-6.529, 7.952, 9.746], [-2.091, 7.502, 9.802], [-2.32, 1.569, 9.827], [-4.749, 4.657, 11.843], [-8.996, 10.944, 11.916], [-2.552, 3.024, 12.098], [0.033, 4.578, 12.147], [-10.006, 8.497, 12.165], [-8.138, 5.822, 12.189], [-1.307, 8.148, 12.325], [-4.133, 9.05, 12.347], [-7.151, 8.888, 12.28], [1.922, 3.839, 14.212], [-6.327, 5.068, 14.282], [-0.514, 6.229, 14.383], [-8.614, 7.532, 14.385], [-1.303, 3.451, 14.437], [-11.472, 7.076, 14.412], [-8.027, 10.394, 14.478], [-3.363, 5.771, 14.518], [2.445, 6.663, 14.551], [-9.49, 4.682, 14.492], [-5.746, 7.976, 14.477], [-4.2, 2.753, 14.736], [-2.68, 8.539, 14.678], [0.724, 4.932, 16.612], [-9.966, 8.719, 16.598], [-7.591, 6.34, 16.691], [-2.255, 4.462, 16.802], [0.034, 2.117, 16.612], [-6.951, 9.149, 16.697], [-5.297, 4.08, 16.823], [-3.947, 9.681, 16.771], [3.726, 5.367, 16.778], [-1.56, 7.313, 16.81], [-10.577, 5.843, 16.794], [-4.589, 6.876, 16.836], [-2.957, 1.678, 16.914], [-3.41, 5.66, 18.973], [-2.76, 8.486, 18.986], [-5.826, 8.021, 18.997], [-6.454, 5.208, 18.972], [-9.459, 4.691, 18.989], [-8.136, 10.35, 18.947], [1.885, 3.767, 18.887], [-8.841, 7.525, 18.919], [-11.79, 7.075, 18.893], [2.596, 6.587, 18.989], [-0.408, 6.13, 18.969], [-1.068, 3.29, 18.982], [-4.105, 2.857, 19.04], [-4.626, 6.806, 21.2], [-3.981, 9.63, 21.202], [-7.002, 9.173, 21.182], [-7.649, 6.324, 21.2], [-10.647, 5.884, 21.204], [3.727, 5.445, 21.208], [0.758, 4.973, 21.216], [-9.973, 8.711, 21.164], [0.076, 2.143, 21.212], [-2.914, 1.667, 21.256], [-1.593, 7.305, 21.225], [-2.235, 4.494, 21.23], [-5.278, 3.997, 21.229]]}}, {"contact_face": "(110)", "contact_strains_percent": [4.0, -5.3], "area_angstrom2": 106.4, "formula": "Ga55Nb82Sb53", "electron_barrier_eV": 0.2, "hole_barrier_eV": 0.34, "interface_energy_J_per_m2": 0.62, "k_mesh": [4, 4, 1], "largest_force_eV_per_angstrom": 0.112, "relaxation_settled": true, "thickest_mixed_layer_angstrom": 0.4, "contact_atoms": 82, "contact_atoms_over_3.6_angstrom_from_the_semiconductors": 48, "structure_from_the_learned_potential": {"lattice_angstrom": [[8.672, 6.132, 0.0], [-8.672, 6.132, 0.0], [6.923, 0.962, 42.685]], "species": ["Nb", "Nb", "Nb", "Nb", "Nb", "Nb", "Nb", "Nb", "Nb", "Nb", "Nb", "Nb", "Nb", "Nb", "Ga", "Nb", "Nb", "Nb", "Nb", "Nb", "Nb", "Nb", "Nb", "Nb", "Nb", "Nb", "Nb", "Nb", "Ga", "Ga", "Ga", "Ga", "Sb", "Sb", "Sb", "Sb", "Sb", "Sb", "Ga", "Sb", "Ga", "Sb", "Sb", "Ga", "Ga", "Ga", "Sb", "Sb", "Ga", "Sb", "Ga", "Ga", "Sb", "Sb", "Ga", "Ga", "Sb", "Sb", "Ga", "Sb", "Ga", "Sb", "Sb", "Sb", "Sb", "Ga", "Ga", "Ga", "Ga", "Sb", "Sb", "Sb", "Sb", "Ga", "Ga", "Ga", "Ga", "Sb", "Sb", "Sb", "Sb", "Ga", "Ga", "Ga", "Ga", "Sb", "Sb", "Sb", "Sb", "Ga", "Ga", "Ga", "Ga", "Sb", "Sb", "Sb", "Sb", "Ga", "Ga", "Ga", "Ga", "Sb", "Sb", "Sb", "Sb", "Ga", "Ga", "Ga", "Ga", "Ga", "Ga", "Sb", "Sb", "Sb", "Ga", "Ga", "Sb", "Sb", "Ga", "Sb", "Ga", "Ga", "Sb", "Ga", "Sb", "Sb", "Sb", "Ga", "Sb", "Sb", "Ga", "Ga", "Ga", "Ga", "Nb", "Nb", "Nb", "Nb", "Nb", "Nb", "Nb", "Nb", "Nb", "Ga", "Nb", "Nb", "Nb", "Nb", "Nb", "Nb", "Nb", "Nb", "Nb", "Nb", "Nb", "Nb", "Nb", "Nb", "Nb", "Nb", "Nb", "Nb", "Nb", "Nb", "Nb", "Nb", "Nb", "Nb", "Nb", "Nb", "Nb", "Nb", "Nb", "Nb", "Nb", "Nb", "Nb", "Nb", "Nb", "Nb", "Nb", "Nb", "Nb", "Nb", "Nb", "Nb", "Nb", "Nb", "Nb", "Nb"], "cartesian_positions_angstrom": [[4.522, 8.54, -19.01], [-2.228, 4.531, -18.926], [-1.018, 1.868, -18.925], [2.677, 6.346, -18.938], [-5.383, 5.034, -18.911], [5.758, 5.844, -18.907], [-1.668, 9.341, -18.868], [3.87, 3.68, -18.892], [-0.408, 6.726, -18.835], [-3.519, 7.161, -18.863], [1.442, 8.979, -18.866], [0.831, 4.087, -18.818], [0.158, 11.537, -18.817], [2.057, 1.466, -18.797], [-2.641, 2.129, -16.736], [-3.301, 9.48, -16.672], [-3.693, 4.83, -16.65], [3.151, 8.848, -16.629], [4.154, 6.205, -16.672], [1.263, 6.676, -16.52], [-0.674, 4.253, -16.502], [0.307, 1.566, -16.498], [-1.907, 6.926, -16.488], [-6.953, 5.199, -16.46], [-0.154, 9.144, -16.442], [-5.129, 7.357, -16.422], [2.39, 3.902, -16.392], [7.058, 5.579, -16.381], [-1.256, 2.111, -14.433], [1.6, 8.582, -14.402], [-1.988, 8.923, -14.372], [1.563, 2.378, -14.3], [-5.168, 4.839, -14.279], [4.556, 4.683, -14.316], [0.887, 5.155, -14.198], [-2.164, 4.846, -14.158], [0.007, 11.094, -14.162], [6.545, 7.605, -11.981], [4.344, 6.115, -12.017], [-2.166, 7.669, -11.988], [-4.445, 6.175, -11.961], [2.221, 7.764, -11.91], [2.073, 1.578, -11.83], [0.09, 6.218, -11.83], [0.008, 12.208, -11.713], [-2.164, 3.07, -9.825], [-4.31, 4.631, -9.794], [4.346, 4.617, -9.801], [-2.2, 9.16, -9.78], [-0.012, 4.61, -9.752], [2.23, 9.221, -9.708], [2.161, 3.129, -9.699], [-0.0, 10.631, -9.658], [6.503, 7.684, -7.625], [-4.327, 6.127, -7.587], [4.356, 6.123, -7.594], [-2.182, 7.669, -7.589], [-6.498, 7.662, -7.588], [-0.01, 6.145, -7.578], [2.188, 7.648, -7.583], [-0.006, 12.276, -7.569], [-4.336, 4.599, -5.42], [0.0, 10.731, -5.42], [0.0, 4.599, -5.42], [4.336, 4.599, -5.42], [-2.168, 9.198, -5.42], [2.168, 3.066, -5.42], [2.168, 9.198, -5.42], [-2.168, 3.066, -5.42], [-2.168, 7.665, -3.252], [2.168, 1.533, -3.252], [2.168, 7.665, -3.252], [-2.168, 1.533, -3.252], [0.0, 0.0, -3.252], [4.336, 6.132, -3.252], [-4.336, 6.132, -3.252], [0.0, 6.132, -3.252], [0.0, 10.731, -1.084], [4.336, 4.599, -1.084], [-4.336, 4.599, -1.084], [0.0, 4.599, -1.084], [2.168, 3.066, -1.084], [-2.168, 3.066, -1.084], [-2.168, 9.198, -1.084], [2.168, 9.198, -1.084], [2.168, 1.533, 1.084], [-2.168, 1.533, 1.084], [-2.168, 7.665, 1.084], [2.168, 7.665, 1.084], [4.336, 6.132, 1.084], [0.0, 6.132, 1.084], [-8.672, 6.132, 1.084], [-4.336, 6.132, 1.084], [4.336, 4.599, 3.252], [0.0, 4.599, 3.252], [0.0, 10.731, 3.252], [-4.336, 4.599, 3.252], [-2.168, 3.066, 3.252], [2.168, 9.198, 3.252], [2.168, 3.066, 3.252], [-2.168, 9.198, 3.252], [-2.168, 1.533, 5.42], [2.168, 7.665, 5.42], [2.168, 1.533, 5.42], [-2.168, 7.665, 5.42], [0.0, 6.132, 5.42], [-4.336, 6.132, 5.42], [4.336, 6.132, 5.42], [0.0, 0.0, 5.42], [2.135, 9.336, 7.467], [2.217, 3.122, 7.543], [-0.001, 4.53, 7.538], [-4.293, 4.584, 7.567], [-0.092, 10.717, 7.562], [-2.169, 2.997, 7.633], [-2.221, 9.141, 7.639], [4.356, 4.66, 7.695], [-6.504, 7.564, 9.601], [0.126, 6.122, 9.594], [2.13, 7.822, 9.58], [8.643, 6.127, 9.681], [-4.312, 6.07, 9.746], [-2.064, 7.561, 9.819], [4.231, 6.226, 9.889], [-2.189, 1.568, 9.904], [0.69, 4.864, 11.914], [-4.506, 4.67, 12.06], [1.987, 1.887, 12.173], [0.273, 11.102, 12.111], [4.553, 3.334, 12.205], [1.886, 8.584, 12.127], [-2.094, 3.032, 12.2], [-1.426, 8.584, 12.25], [3.368, 5.922, 12.202], [-6.441, 4.671, 14.193], [-4.66, 6.855, 14.262], [2.635, 3.421, 14.324], [3.633, 8.178, 14.233], [1.603, 6.181, 14.289], [0.732, 1.034, 14.359], [0.31, 8.652, 14.318], [-1.445, 6.385, 14.278], [-0.34, 3.688, 14.24], [-2.163, 1.49, 14.424], [-1.128, 11.12, 14.494], [-3.187, 4.198, 14.453], [4.694, 5.484, 14.535], [-2.82, 8.92, 14.606], [-6.211, 7.04, 16.61], [1.91, 8.417, 16.628], [0.62, 10.99, 16.682], [1.224, 3.556, 16.667], [-4.943, 4.436, 16.651], [0.006, 6.181, 16.646], [3.109, 5.785, 16.678], [-3.1, 6.557, 16.687], [-0.62, 1.325, 16.754], [4.955, 7.956, 16.729], [4.268, 3.083, 16.75], [-1.207, 8.747, 16.792], [-1.813, 3.97, 16.76], [6.177, 5.24, 16.876], [-6.501, 4.646, 19.042], [0.315, 8.584, 19.075], [-1.544, 6.369, 19.069], [-3.415, 4.192, 19.081], [-0.918, 11.193, 19.116], [-2.792, 8.974, 19.114], [-4.646, 6.806, 19.047], [-2.163, 1.565, 19.092], [4.634, 5.519, 19.092], [2.786, 3.327, 19.033], [0.955, 1.125, 19.064], [3.392, 8.169, 19.068], [1.55, 5.982, 19.016], [-0.299, 3.758, 19.054], [0.622, 10.985, 21.473], [-1.208, 8.765, 21.457], [-3.096, 6.579, 21.468], [-4.959, 4.402, 21.437], [6.207, 5.272, 21.481], [4.345, 3.088, 21.423], [-6.198, 7.05, 21.41], [4.964, 7.915, 21.461], [3.1, 5.75, 21.411], [1.215, 3.576, 21.38], [-0.625, 1.356, 21.472], [1.866, 8.364, 21.446], [-0.0, 6.177, 21.44], [-1.864, 3.977, 21.472]]}, "structure_relaxed_in_r2scan": {"lattice_angstrom": [[8.672, 6.132, 0.0], [-8.672, 6.132, 0.0], [6.905, 0.961, 42.593]], "species": ["Nb", "Nb", "Nb", "Nb", "Nb", "Nb", "Nb", "Nb", "Nb", "Nb", "Nb", "Nb", "Nb", "Nb", "Ga", "Nb", "Nb", "Nb", "Nb", "Nb", "Nb", "Nb", "Nb", "Nb", "Nb", "Nb", "Nb", "Nb", "Ga", "Ga", "Ga", "Ga", "Sb", "Sb", "Sb", "Sb", "Sb", "Sb", "Ga", "Sb", "Ga", "Sb", "Sb", "Ga", "Ga", "Ga", "Sb", "Sb", "Ga", "Sb", "Ga", "Ga", "Sb", "Sb", "Ga", "Ga", "Sb", "Sb", "Ga", "Sb", "Ga", "Sb", "Sb", "Sb", "Sb", "Ga", "Ga", "Ga", "Ga", "Sb", "Sb", "Sb", "Sb", "Ga", "Ga", "Ga", "Ga", "Sb", "Sb", "Sb", "Sb", "Ga", "Ga", "Ga", "Ga", "Sb", "Sb", "Sb", "Sb", "Ga", "Ga", "Ga", "Ga", "Sb", "Sb", "Sb", "Sb", "Ga", "Ga", "Ga", "Ga", "Sb", "Sb", "Sb", "Sb", "Ga", "Ga", "Ga", "Ga", "Ga", "Ga", "Sb", "Sb", "Sb", "Ga", "Ga", "Sb", "Sb", "Ga", "Sb", "Ga", "Ga", "Sb", "Ga", "Sb", "Sb", "Sb", "Ga", "Sb", "Sb", "Ga", "Ga", "Ga", "Ga", "Nb", "Nb", "Nb", "Nb", "Nb", "Nb", "Nb", "Nb", "Nb", "Ga", "Nb", "Nb", "Nb", "Nb", "Nb", "Nb", "Nb", "Nb", "Nb", "Nb", "Nb", "Nb", "Nb", "Nb", "Nb", "Nb", "Nb", "Nb", "Nb", "Nb", "Nb", "Nb", "Nb", "Nb", "Nb", "Nb", "Nb", "Nb", "Nb", "Nb", "Nb", "Nb", "Nb", "Nb", "Nb", "Nb", "Nb", "Nb", "Nb", "Nb", "Nb", "Nb", "Nb", "Nb", "Nb", "Nb"], "cartesian_positions_angstrom": [[4.522, 8.497, -18.985], [-2.198, 4.465, -18.895], [-1.0, 1.814, -18.908], [2.667, 6.313, -18.893], [-5.372, 4.986, -18.901], [5.75, 5.823, -18.836], [-1.674, 9.312, -18.843], [3.886, 3.635, -18.856], [-0.394, 6.692, -18.785], [-3.5, 7.107, -18.827], [1.425, 8.942, -18.839], [0.841, 4.029, -18.788], [0.173, 11.497, -18.796], [2.079, 1.412, -18.781], [-2.643, 2.059, -16.742], [-3.354, 9.449, -16.604], [-3.625, 4.757, -16.636], [3.136, 8.854, -16.581], [4.07, 6.204, -16.523], [1.298, 6.679, -16.459], [-0.568, 4.16, -16.437], [0.36, 1.49, -16.462], [-1.918, 6.892, -16.48], [-6.962, 5.167, -16.446], [-0.186, 9.132, -16.421], [-5.093, 7.278, -16.379], [2.397, 3.816, -16.382], [7.007, 5.544, -16.365], [-1.322, 2.106, -14.472], [1.538, 8.571, -14.369], [-2.009, 8.792, -14.343], [1.646, 2.342, -14.27], [-5.145, 4.847, -14.284], [4.623, 4.666, -14.229], [1.009, 5.142, -14.144], [-2.073, 4.87, -14.166], [-0.01, 11.113, -14.181], [6.537, 7.626, -12.003], [4.319, 6.167, -11.997], [-2.176, 7.639, -11.965], [-4.452, 6.162, -11.959], [2.195, 7.809, -11.895], [2.072, 1.554, -11.806], [0.094, 6.221, -11.794], [-0.016, 12.218, -11.722], [-2.173, 3.07, -9.835], [-4.31, 4.641, -9.778], [4.329, 4.644, -9.792], [-2.226, 9.174, -9.783], [-0.017, 4.601, -9.728], [2.224, 9.244, -9.688], [2.164, 3.132, -9.697], [-0.018, 10.636, -9.663], [6.499, 7.688, -7.625], [-4.326, 6.138, -7.583], [4.349, 6.134, -7.59], [-2.186, 7.681, -7.587], [-6.502, 7.662, -7.585], [-0.019, 6.152, -7.576], [2.178, 7.653, -7.577], [-0.015, 12.276, -7.577], [-4.336, 4.599, -5.42], [0.0, 10.731, -5.42], [0.0, 4.599, -5.42], [4.336, 4.599, -5.42], [-2.168, 9.198, -5.42], [2.168, 3.066, -5.42], [2.168, 9.198, -5.42], [-2.168, 3.066, -5.42], [-2.168, 7.665, -3.252], [2.168, 1.533, -3.252], [2.168, 7.665, -3.252], [-2.168, 1.533, -3.252], [0.0, 0.0, -3.252], [4.336, 6.132, -3.252], [-4.336, 6.132, -3.252], [0.0, 6.132, -3.252], [0.0, 10.731, -1.084], [4.336, 4.599, -1.084], [-4.336, 4.599, -1.084], [0.0, 4.599, -1.084], [2.168, 3.066, -1.084], [-2.168, 3.066, -1.084], [-2.168, 9.198, -1.084], [2.168, 9.198, -1.084], [2.168, 1.533, 1.084], [-2.168, 1.533, 1.084], [-2.168, 7.665, 1.084], [2.168, 7.665, 1.084], [4.336, 6.132, 1.084], [0.0, 6.132, 1.084], [-8.672, 6.132, 1.084], [-4.336, 6.132, 1.084], [4.336, 4.599, 3.252], [0.0, 4.599, 3.252], [0.0, 10.731, 3.252], [-4.336, 4.599, 3.252], [-2.168, 3.066, 3.252], [2.168, 9.198, 3.252], [2.168, 3.066, 3.252], [-2.168, 9.198, 3.252], [-2.168, 1.533, 5.42], [2.168, 7.665, 5.42], [2.168, 1.533, 5.42], [-2.168, 7.665, 5.42], [0.0, 6.132, 5.42], [-4.336, 6.132, 5.42], [4.336, 6.132, 5.42], [0.0, 0.0, 5.42], [2.154, 9.358, 7.46], [2.192, 3.085, 7.568], [-0.012, 4.53, 7.534], [-4.303, 4.647, 7.612], [-0.088, 10.713, 7.537], [-2.193, 3.011, 7.651], [-2.244, 9.18, 7.602], [4.317, 4.654, 7.663], [-6.57, 7.647, 9.709], [0.066, 6.218, 9.519], [2.14, 7.836, 9.558], [8.648, 6.103, 9.668], [-4.346, 6.16, 9.823], [-2.101, 7.66, 9.789], [4.202, 6.181, 9.874], [-2.211, 1.499, 9.881], [0.582, 5.122, 11.908], [-4.454, 4.606, 12.056], [1.428, 2.413, 12.101], [0.384, 11.076, 12.096], [4.428, 3.21, 12.228], [2.02, 8.647, 12.078], [-2.014, 2.813, 12.194], [-1.42, 8.598, 12.219], [3.357, 5.871, 12.179], [-6.36, 4.607, 14.224], [-4.584, 6.78, 14.237], [2.68, 3.29, 14.409], [3.722, 8.115, 14.202], [1.676, 6.129, 14.324], [0.855, 0.968, 14.307], [0.389, 8.575, 14.238], [-1.398, 6.364, 14.213], [-0.268, 3.627, 14.156], [-2.086, 1.388, 14.428], [-1.039, 11.04, 14.454], [-3.069, 4.113, 14.403], [4.764, 5.422, 14.448], [-2.778, 8.9, 14.566], [-6.167, 6.964, 16.597], [1.981, 8.342, 16.586], [0.672, 10.921, 16.656], [1.248, 3.48, 16.63], [-4.877, 4.39, 16.646], [0.052, 6.13, 16.607], [3.17, 5.724, 16.655], [-3.057, 6.517, 16.64], [-0.561, 1.24, 16.737], [5.016, 7.915, 16.705], [4.322, 3.035, 16.736], [-1.159, 8.705, 16.737], [-1.757, 3.904, 16.695], [6.236, 5.203, 16.817], [-6.479, 4.6, 19.033], [0.341, 8.538, 19.004], [-1.514, 6.318, 19.016], [-3.404, 4.138, 19.011], [-0.884, 11.144, 19.064], [-2.765, 8.923, 19.07], [-4.614, 6.745, 19.003], [-2.142, 1.512, 19.039], [4.663, 5.464, 19.046], [2.828, 3.275, 18.99], [1.001, 1.077, 19.035], [3.409, 8.121, 19.011], [1.587, 5.933, 18.952], [-0.26, 3.703, 18.98], [0.629, 10.938, 21.45], [-1.178, 8.721, 21.409], [-3.08, 6.537, 21.431], [-4.949, 4.36, 21.402], [6.209, 5.227, 21.453], [4.355, 3.031, 21.386], [-6.198, 7.002, 21.404], [4.963, 7.878, 21.403], [3.102, 5.691, 21.352], [1.199, 3.531, 21.328], [-0.646, 1.323, 21.428], [1.881, 8.313, 21.404], [0.005, 6.131, 21.358], [-1.873, 3.936, 21.405]]}}], "notes_on_the_results": {"notes": ["in cell 2 the two interfaces together are rich in the semiconductor's anions, as the search could choose among a face's endings and add atoms; a real contact with fewer to draw on could have another barrier", "in 1 of its 3 cells the two crystals have mixed, so the interface isn't abrupt: the barrier there is that of the mixed layer found, and not of the contact's own crystal and face, and the interface energy includes the heat of that reaction, as far as this thin cell and short search let it go", "the search could add or remove atoms at the chemical potentials given, as if from a reservoir, and the interface energy includes what that gained; had the two crystals been their only source, with pure elements left over, the same cells would give 0.63 J/m², or less if those elements reacted in turn", "the calculated gap is 0.2 to 0.4 eV narrower than the measured one"]}, "run_times": ["structure search with the learned potential PET-MAD, 3 runs (177 to 190 atoms): 718 to 1,086 s each on 16 vCPUs (AMD EPYC).", "r²SCAN relaxation in our DFT code, 3 runs (177 to 190 atoms): 300 to 759 s each on 60 vCPUs (AMD EPYC, Intel Xeon).", "r²SCAN single point in our DFT code (184 atoms): 947 s on 60 vCPUs (Intel Xeon).", "r²SCAN single point in our DFT code, 2 runs (177 to 190 atoms): 181 to 442 s each on 60 vCPUs (Intel Xeon)."]}